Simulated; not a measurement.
{"formula": "AgGaS2", "space_group": "I-42d", "property": "a calculation that gave no result", "of": "the paramagnet's gap, local moments and mass enhancement, from its d electrons' repulsion", "method": {"name": "DFT+DMFT, starting from the crystal as relaxed in r²SCAN", "program": "Quantum ESPRESSO 7.5", "settings": {"double_counting": "fixed", "bands": "pbesol", "kelvin": 600, "anion_u": true}, "in_general": "Dynamical mean-field theory solves open d shells' density–density repulsion by quantum Monte Carlo, without magnetic order, spin–orbit coupling or correlations between atoms. It starts from DFT, with a fixed U lowering anions' p levels. U is from linear response (±0.5 eV), and J 70% of the atom's. Gaps are mostly within 1 eV of measurement (Fe₂O₃'s is nearly doubled), γ within about threefold. Some Mott insulators stay metallic. This calculation starts from PBEsol's bands. In our tests its gaps on r²SCAN's and PBEsol's bands differed by up to about 0.8 eV, either way. On r²SCAN's its γ was lower in 9 of 10 metals, typically by 15%, and so further below measurement in 8. On r²SCAN's bands over a third of the high-spin oxides of Mn, Fe and Co didn't settle, and so got no values. On PBEsol's, the fluoride MnF₂'s gap is 2 to 4 eV too narrow. Quantum ESPRESSO gives the bands and U. TRIQS gives the orbitals and lattice sums, and w2dynamics the Monte Carlo, which TRIQS repeats. Our own scripts run the loop, fit the self-energy, and derive gaps, masses and γ."}, "notes": ["Its times may leave out other runs that it had begun."], "structure": {"cell": {"a": 5.758, "c": 10.384}, "sites": [["Ag", "4a", 0, 0, 0], ["Ga", "4b", 0, 0, 0.5], ["S", "8d", 0.2894, 0.25, 0.125]], "relaxed_in": "r²SCAN", "starting_structure": "a measured one from the Crystallography Open Database"}, "notes_on_the_results": {"notes": ["In PBEsol without spin, the d shell of Ag has under 0.25 states in the nearest 1.5 eV of the filled bands or of the empty ones. That is this method's cut-off, so it finds no open shell to correlate."]}, "run_times": {"this_calculation": ["Quantum ESPRESSO, PBEsol ground state with its orbital projections (8 atoms): 20 s on 16 vCPUs (AMD EPYC)."]}}